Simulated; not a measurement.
{"formula": "Sr2YGaS5", "space_group": "Cmc2_1", "property": "electronic permittivity and Born charges", "method": {"name": "HSE06 perturbation theory, with the ions held, on the structure from r²SCAN", "program": "dft", "known_error": "In our tests of HSE06 on 19 crystals without moments, the electronic permittivity was typically 2% from the measured one, and at worst 35% too low."}, "notes": ["The indices and the reflectance, at normal incidence, hold well below the gap and above the vibrations, and the polarisability is by Clausius and Mossotti's relation. A single permittivity is a mean over directions, and the single index and the reflectance follow from the mean electronic permittivity. The principal indices are listed lowest first, and the birefringence is their spread.", "Tensors have x along a and y in the plane of a and b, and a Born tensor is that of the atom at its site's listed position, with a row for each direction of the field. An element's sites are numbered in the structure's order.", "The structure's stability wasn't tested in HSE06.", "The remaining notes are on the crystal's structure and ground state.", "The gap in r²SCAN is typically 20 to 30% too narrow, by our tests."], "caution": "Some of these results are doubtful; see the notes after them.", "structure": {"cell": {"a": 3.94, "b": 17.787, "c": 12.364}, "sites": [["Sr", "4a", 0, 0.1158, 0], ["Sr", "4a", 0, 0.126, 0.3568], ["Y", "4a", 0, 0.2069, 0.6545], ["Ga", "4a", 0, 0.4439, 0.2515], ["S", "4a", 0, 0.0438, 0.6482], ["S", "4a", 0, 0.2935, 0.0069], ["S", "4a", 0, 0.319, 0.3097], ["S", "4a", 0, 0.3542, 0.6755], ["S", "4a", 0, 0.4975, 0.9094]], "relaxed_in": "r²SCAN", "starting_structure": "a calculated one from the Alexandria database"}, "values": {"electronic_permittivity": 4.97, "refractive_index": 2.23, "principal_refractive_indices": [2.2, 2.205, 2.28], "birefringence": 0.08, "reflectance_below_the_gap": 0.145, "electronic_polarisability_Å3_per_formula_unit": 29.4, "electronic_permittivity_tensor": [[5.2, 0, 0], [0, 4.84, 0], [0, 0, 4.86]], "born_charges_e": [{"site": "Sr1", "mean": 2.54, "tensor": [[2.39, 0, 0], [0, 2.45, 0.28], [0, 0.24, 2.8]]}, {"site": "Sr2", "mean": 2.63, "tensor": [[2.57, 0, 0], [0, 2.68, -0.23], [0, 0.13, 2.63]]}, {"site": "Y", "mean": 3.43, "tensor": [[4.07, 0, 0], [0, 3.37, -0.39], [0, -0.36, 2.85]]}, {"site": "Ga", "mean": 2.51, "tensor": [[3.06, 0, 0], [0, 2.43, 0.16], [0, 0.26, 2.04]]}, {"site": "S1", "mean": -2.07, "tensor": [[-2.8, 0, 0], [0, -1.99, -0.04], [0, 0.01, -1.42]]}, {"site": "S2", "mean": -2.43, "tensor": [[-3.02, 0, 0], [0, -1.7, 0.05], [0, 0.07, -2.57]]}, {"site": "S3", "mean": -2.24, "tensor": [[-2.33, 0, 0], [0, -2.3, -0.1], [0, -0.19, -2.08]]}, {"site": "S4", "mean": -2.37, "tensor": [[-2.11, 0, 0], [0, -2.71, -0.08], [0, -0.08, -2.29]]}, {"site": "S5", "mean": -2.01, "tensor": [[-1.82, 0, 0], [0, -2.23, 0.12], [0, 0.13, -1.96]]}]}, "ground_state": {"method": "r²SCAN", "program": "dft", "energy_above_hull_meV_per_atom": 19, "magnetic_order": "none"}, "notes_on_the_results": {"notes": ["Those differ slightly, which adds to the error of any difference between the runs, and can by itself fail a check.", "The field's first k-mesh was too coarse, so HSE06's response is from a finer one."]}, "run_times": {"this_property": ["HSE06 single point (18 atoms, 10 k-points): 22 s on 16 vCPUs (Intel Xeon).", "HSE06 DFPT permittivity and Born charges with their ground state (18 atoms, 10 k-points): 14 min on 16 vCPUs (AMD EPYC).", "r²SCAN DFPT permittivity and Born charges with their ground state (18 atoms, 10 k-points): 50 s on 16 vCPUs (AMD EPYC).", "r²SCAN DFPT permittivity and Born charges with their ground state (18 atoms, 40 k-points, further k-points of its own for the field's response): 42 s on 16 vCPUs (AMD EPYC).", "HSE06 DFPT permittivity and Born charges with their ground state (18 atoms, 81 k-points, further k-points of its own for the field's response): 8.8 min on 32 vCPUs (Intel Xeon).", "Together these used 9.0 vCPU-hours."]}}